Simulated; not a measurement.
{"property": "local vibrational modes of a defect", "host": "bulk 2H-MoS₂", "formula": "MoS2", "defect": "N on a site of S paired with Ta on a site of Mo", "symbol": "N_S–Ta_Mo", "charge": "0", "space_group_of_the_host": "P6_3/mmc", "series": ["Local modes of N on a site of S paired with another defect, in bulk 2H-MoS₂", "Local modes of N_S–Ta_Mo in bulk 2H-MoS₂, by charge", "Local modes of N_S–Ta_Mo(0) across hosts"], "method": "Every value is calculated by DFT, and not measured, in the plane-wave PAW program VASP 6.6.1, and is in the meta-GGA r²SCAN unless it's under another method's name. The cell has 72 sites, on the measured lattice (Physical Review B 65, 0921051, 2002), with one mean-value k-point, a cutoff of 500 eV and the PAW files Mo_sv_GW, N_GW_new, S_GW and Ta_sv_GW. Each run began with a rough one in PBEsol. The form and spin that it starts from were the lowest at this charge in HSE06, in a search of many sites, shapes and spins in our DFT code, on an earlier build, in which this charge is stable for some Fermi levels. That leaves out states whose carrier spreads into the host's bands. Such a search misses a lower form in about 4% of cases. r²SCAN relaxed that start, and moved the light atom (N#1) by ±0.02 Å along three axes. The other force constants began as the perfect supercell's in r²SCAN, with guessed springs for new bonds. Those that a local mode needs were then calculated, by further moves along it, until at least 95% of it lay along calculated moves. That analysis is by our own code. To compare methods, the screened hybrid HSE06 and the GGAs PBEsol and RPBE were each set to relax the defect in that cell, and to move it there along the highest of those modes, up to three (only the highest of a degenerate set), allowing for a small change in their shape. As a check, r²SCAN did the same in a larger cell, of 120 sites. All keep that one lattice. Each method's own would change its values. There is no dispersion term, spin–orbit coupling, temperature or zero-point expansion of the lattice.", "lab_check": "For modes of heavier atoms, r²SCAN passed a check against 45 measured lines in semiconductors, with none in an oxide. It found no mode for one. Its harmonic values of the rest were 2.0% off on average and 9% at worst, and its changes between defects in one host were 8% off, with the right sign in 269 of the 270 that were over 3%. HSE06 was about 2% off, and PBEsol and RPBE 3 to 4% too low. Over both H and heavier atoms, 45 isotope shifts were 4.6% off. Most of the measured lines were read in abstracts, reviews and tables, and no mode in a gap of the host's bands was among them.", "known_error": "In 95 defects in oxides, nitrides and other crystals with wide gaps, a cell of about twice this size changed local modes by 0.5% on average and 2.6% at most, but for one that relaxed otherwise. A 2×2×2 k-mesh changed those of about 120 defects by 0.2% on average and 3% at most. Harder PAW files at 950 eV changed 115 defects' modes by 0.5% on average and 7% at most. Moving every atom changed three defects' by at most 0.2%. A mode near a band's edge can count as local in one cell and not in another, and one can be missed if it's weakly localised, above all in a gap, or if it lies mostly on a displaced neighbour. Under 1,000 cm⁻¹ HSE06's values, which come from its forces, are now and then rough. ", "definitions": "A local mode here lies outside the perfect crystal's phonon bands (over 1% above their top, or in a gap and 2.5% clear of them), and has at least 30% of its kinetic energy on the light atoms and their neighbours. The defect's other atoms may have modes of their own, which are given apart, and only where they were calculated and lie over 2% above the bands. The point group is that of the atoms within about 3 Å of the defect, to 0.05 Å. Modes that it makes degenerate are given as one, at their mean, since the cell's shape and its k-points can split them, and can lower the point group too. Wavenumbers are harmonic unless they're called anharmonic, and are for each element's commonest isotope. Whether a mode shows in infrared absorption or Raman scattering isn't calculated. A light atom's force constants and own wavenumbers are with every other atom held, along its three principal axes, and aren't lines of a spectrum. Its quartiles are those of the wavenumbers among which its kinetic energy along that axis is shared once all atoms move. Inside the host's bands these are rough, since they rest mostly on the perfect crystal's force constants, and are no sharp lines. A small v is a vacancy.", "structure_in_r²SCAN": {"shape": "One N lies 0.58 Å from a 3-fold site of S, with 2 Mo at 1.99 to 2.00 Å and 1 Ta at 2.01 Å. One Ta lies on a 6-fold site of Mo, with 1 N at 2.01 Å, 5 S at 2.44 to 2.49 Å and 2 Mo at 3.04 Å. Those two atoms are 2.01 Å apart.", "point_group": "Cs", "atoms_Å": {"N#1": "0.000 0.000 0.000", "Mo#2": "1.504 0.859 -0.978", "Mo#3": "0.006 -1.741 -0.987", "Ta#4": "-1.535 0.884 -0.955", "S#5": "0.011 -0.008 -2.689", "Mo#6": "-1.601 -4.538 -0.936", "Mo#7": "-4.784 -4.568 -0.934", "Mo#8": "1.558 -4.551 -0.937"}, "largest_force_left_eV/Å": 0.003}, "electrons_in_r²SCAN": {"net_spin_μB": 0, "least_gap_within_one_spin_at_the_k_point_eV": 0.57, "energies_of_other_net_spins_above_it_unrelaxed_eV": {"2 μB": 0.49}}, "top_of_the_host's_phonon_bands_in_r²SCAN": "476 cm⁻¹, from the force constants of a perfect cell of 120 sites. Those lack the long-range field of the longest longitudinal optical waves, which may lie higher, or in a gap. Without that field a gap among the optical bands can also close, and a mode in it then isn't listed.", "local_modes": [{"r²SCAN_wavenumber_cm⁻¹": 616, "degeneracy": 1, "lies": "29% above the host's phonon bands", "motion": "It mainly stretches Ta#4–N#1.", "shares_of_its_kinetic_energy": {"N#1": 0.93, "Ta#4": 0.03}, "moves_for_a_longest_of_1": {"N#1": "0.77 -0.41 0.49", "S#5": "0.02 -0.01 -0.07"}, "changes_of_bonds_with_those_moves": {"N#1–Mo#2": -0.16, "N#1–Mo#3": -0.11, "N#1–Ta#4": 1.05}, "direction_of_N#1's_move": "61° from the c axis", "isotopes_in_r²SCAN": [{"change": "¹⁵N in place of ¹⁴N at N#1", "wavenumber_cm⁻¹": 596, "shift_cm⁻¹": -19.4}], "by_method_cm⁻¹": {"r²SCAN": 616, "HSE06": 623, "PBEsol": 607, "RPBE": 599, "r²SCAN in the larger cell": 612}, "methods'_range_as_%_of_their_mean": 3.9}, {"r²SCAN_wavenumber_cm⁻¹": 607, "degeneracy": 1, "lies": "28% above the host's phonon bands", "shares_of_its_kinetic_energy": {"N#1": 0.88, "Mo#2": 0.04, "Mo#3": 0.03, "S#5": 0.03}, "moves_for_a_longest_of_1": {"N#1": "-0.48 0.19 0.86", "Mo#2": "0.06 0.01 -0.05", "Mo#3": "0.02 -0.05 -0.05", "S#5": "-0.01 0.00 -0.12"}, "changes_of_bonds_with_those_moves": {"N#1–Mo#2": 0.78, "N#1–Mo#3": 0.66}, "direction_of_N#1's_move": "31° from the c axis", "isotopes_in_r²SCAN": [{"change": "¹⁵N in place of ¹⁴N at N#1", "wavenumber_cm⁻¹": 589, "shift_cm⁻¹": -18.1}], "by_method_cm⁻¹": {"r²SCAN": 607, "HSE06": 620, "PBEsol": 594, "RPBE": 587, "r²SCAN in the larger cell": 602}, "methods'_range_as_%_of_their_mean": 5.5}, {"r²SCAN_wavenumber_cm⁻¹": 538, "degeneracy": 1, "lies": "13% above the host's phonon bands", "shares_of_its_kinetic_energy": {"N#1": 0.93, "Mo#3": 0.03, "Mo#2": 0.02}, "moves_for_a_longest_of_1": {"N#1": "0.44 0.90 0.05", "Mo#2": "-0.04 -0.05 0.00", "Mo#3": "-0.01 -0.06 -0.01"}, "changes_of_bonds_with_those_moves": {"N#1–Mo#2": -0.75, "N#1–Mo#3": 0.86}, "direction_of_N#1's_move": "87° from the c axis", "isotopes_in_r²SCAN": [{"change": "¹⁵N in place of ¹⁴N at N#1", "wavenumber_cm⁻¹": 521, "shift_cm⁻¹": -16.8}], "by_method_cm⁻¹": {"r²SCAN": 538, "HSE06": 534, "PBEsol": 541, "RPBE": 526, "r²SCAN in the larger cell": 536}, "methods'_range_as_%_of_their_mean": 2.8}, {"r²SCAN_wavenumber_cm⁻¹": 247, "degeneracy": 1, "lies": "in the gap between the host's phonon bands, from 241 to 287 cm⁻¹", "motion": "It's mostly a motion of other atoms, with under a tenth of its kinetic energy on N#1.", "shares_of_its_kinetic_energy": {"Mo#3": 0.19, "Mo#2": 0.18, "Mo#6": 0.08, "S#5": 0.07, "Mo#7": 0.06, "Mo#8": 0.06, "Ta#4": 0.05}, "moves_for_a_longest_of_1": {"N#1": "0.06 -0.03 -0.67", "Mo#2": "0.69 0.64 -0.02", "Mo#3": "-0.27 -0.95 -0.01", "Ta#4": "-0.33 0.16 0.01", "S#5": "0.70 -0.56 0.44", "Mo#6": "0.57 0.25 0.00", "Mo#7": "-0.55 -0.11 -0.04", "Mo#8": "-0.47 0.30 -0.04"}, "changes_of_bonds_with_those_moves": {"N#1–Mo#2": 0.44, "N#1–Mo#3": 0.47}}], "light_atoms_in_r²SCAN": [{"atom": "N#1", "neighbours_Å": {"Mo#2": 1.989, "Mo#3": 2.001, "Ta#4": 2.013}, "principal_axes": [{"axis": "-0.85 0.44 -0.29", "force_constant_eV/Å²": 18.5, "own_wavenumber_cm⁻¹": 600, "quartiles_cm⁻¹": [620, 620, 620]}, {"axis": "-0.29 0.08 0.95", "force_constant_eV/Å²": 17.1, "own_wavenumber_cm⁻¹": 577, "quartiles_cm⁻¹": [610, 610, 610]}, {"axis": "0.44 0.90 0.06", "force_constant_eV/Å²": 14.0, "own_wavenumber_cm⁻¹": 522, "quartiles_cm⁻¹": [540, 540, 540]}]}], "bonds_by_method_Å": {"mean from N#1 to Mo#2 and Mo#3": {"r²SCAN": 1.995, "HSE06": 1.983, "PBEsol": 1.992, "RPBE": 2.006, "r²SCAN in the larger cell": 1.998}}, "host_crystal": {"primitive_cell_Å": ["3.1690 0.0000 0.0000", "-1.5845 2.7444 0.0000", "0.0000 0.0000 12.3240"], "supercell_matrices": {"72 sites": [[2, 4, 0], [2, -2, 0], [-1, 0, -1]]}}, "run_times": ["r²SCAN relaxation, force constants and local modes, in VASP, in the small cell (72 atoms): 2,459 s on 16 vCPUs (AMD EPYC).", "HSE06 relaxation and displacements, in VASP, in the small cell (72 atoms): 4,176 s on 32 vCPUs (AMD EPYC).", "PBEsol relaxation and displacements, in VASP, in the small cell (72 atoms): 606 s on 16 vCPUs (AMD EPYC).", "RPBE relaxation and displacements, in VASP, in the small cell (72 atoms): 717 s on 16 vCPUs (AMD EPYC).", "r²SCAN relaxation and displacements, in VASP, in the main cell (120 atoms): 3,258 s on 16 vCPUs (Intel Xeon).", "r²SCAN single point at another spin, in VASP, in the small cell (72 atoms): 239 s on 16 vCPUs (AMD EPYC)."]}